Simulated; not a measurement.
{"formula": "LiVS2", "space_group": "P-3m1", "property": "electric field gradients and quadrupole couplings", "method": {"name": "r²SCAN", "program": "dft", "known_error": "In our tests on 74 crystals, none a known magnet or with a U, 83 quadrupole couplings lay typically 10% from the measured ones, but small ones can be far off, and in four salts with nearly degenerate d orbitals Fe's Mössbauer splittings were mostly 1.6 to 3 times too large."}, "notes": ["The gradients are for atoms at rest. Vzz is the tensor's principal value of largest size. A coupling is the size of eQVzz/h, for the isotope's tabulated quadrupole moment Q (Stone, IAEA, INDC(NDS)-0833, 2021).", "The gradients are those of the magnetic state, whose order, uneven filling of the orbitals or slight distortion can give a site a gradient or an asymmetry that the structure's symmetry forbids. Where it makes a site's atoms differ, the largest is given. An NQR line leaves out the hyperfine field of that order, which would split it.", "The remaining notes are on the crystal's structure and ground state.", "r²SCAN can give a metal moments that are too large, or that the real one lacks, and can choose the wrong order."], "caution": "Some of these results are doubtful; see the notes after them.", "values": {"sites": {"Li": {"Vzz_1e21_V_per_m2": -0.03}, "V": {"Vzz_1e21_V_per_m2": -5.55, "asymmetry": 0.7, "Vzz_axis": "at 70° to its shortest bond (to S)", "isotope": "51V", "quadrupole_coupling_size_MHz": 6.98, "highest_NQR_line_MHz": 1.42}, "S": {"Vzz_1e21_V_per_m2": -1.67, "asymmetry": 0.72, "isotope": "33S", "quadrupole_coupling_size_MHz": 2.81, "highest_NQR_line_MHz": 1.52}}}, "structure": {"cell": {"a": 3.454, "c": 6.105}, "sites": [["Li", "1a", 0, 0, 0], ["V", "1b", 0, 0, 0.5], ["S", "2d", "1/3", "2/3", 0.2693]], "relaxed_in": "r²SCAN", "starting_structure": "a measured one from the Crystallography Open Database"}, "ground_state": {"method": "r²SCAN", "program": "dft", "energy_above_hull_meV_per_atom": 0, "magnetic_order": "antiferromagnetic", "kind_of_order_is_decided_in_this_method": false}, "notes_on_the_results": {"notes": ["By Löwdin's projections, V's d orbitals hold 3.66 electrons, and dxy + dx²−y² − (dxz + dyz)/2 − dz² is −0.42, with z along the axis of Vzz. These counts move charge from anions to cations, so they compare only between sites with like neighbours, and to about 0.03 electron. A positive imbalance makes Vzz more positive, but uneven p orbitals, which aren't counted, often outweigh it.", "At Li and S, a coarser mesh of k-points may change the gradient by up to a quarter, or by 0.04 × 10²¹ V/m² where it is small.", "At Li the asymmetry comes out as 0.90, and 7Li's coupling and highest NQR line as 0.025 and 0.014 MHz. Only Vzz is given as a value, and it shows only that the gradient is near zero, since in a metal so small a one may be mostly the k-mesh's noise.", "Where the asymmetry is near 1, Vzz's sign and axis say little.", "The remaining notes are on the crystal's structure and ground state.", "The magnetic order is undecided, since the states that were compared may fill their orbitals differently.", "In its magnetic order, a distortion strains the crystal by up to 1.0%, which is averaged out in the structure that is given.", "The ground state's bands, in r²SCAN, touch or overlap only slightly, and that functional can close a real gap."]}, "run_times": {"this_property": ["r²SCAN single point with electric field gradients, 2 runs (8 atoms, spin-polarised): 85 s (1,568 k-points) and 1.8 min (3,060 k-points) on 16 vCPUs (AMD EPYC).", "r²SCAN single point (8 atoms, 2,304 k-points, spin-polarised): 83 s on 16 vCPUs (AMD EPYC).", "Together these used 74 vCPU-minutes."]}}